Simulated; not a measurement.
{"formula": "NaPO3", "space_group": "P-1", "property": "large polarons", "method": {"name": "r²SCAN, by Fröhlich's model and Feynman's solution of it, from the band masses, the Born charges and the vibrations at Γ", "program": "dft", "known_error": "In our tests on six simple semiconductors and halides, the electrons' coupling lay within 20% of the value that follows from measurements in five (listed by Devreese, arXiv:cond-mat/0004497) and was half of it in CuCl (whose measured phonon we took from memory), and holes, edges of d or f bands and compounds of Pb, Bi or Po weren't tested."}, "notes": ["Masses are in electron masses, at the polar phonons' energy from each band edge, and α is the Fröhlich coupling. The model leaves out short-range forces, which can trap a carrier whatever its α.", "Here k is in the reciprocal vectors of the cell that is given.", "The remaining notes are on the crystal's structure and ground state.", "The gap in r²SCAN is typically 20 to 30% too narrow, by our tests."], "caution": "Some of these results are doubtful; see the notes after them.", "structure": {"cell": {"a": 7.017, "b": 7.066, "c": 7.832, "alpha": 93.61, "beta": 103.12, "gamma": 90.01}, "sites": [["Na", "2i", 0.0551, 0.2516, 0.2799], ["Na", "2i", 0.256, 0.4769, 0.0148], ["Na", "2i", 0.4215, 0.7434, 0.7017], ["P", "2i", 0.0405, 0.7369, 0.3187], ["P", "2i", 0.2806, 0.9461, 0.1162], ["P", "2i", 0.3792, 0.2644, 0.6784], ["O", "2i", 0.0431, 0.5623, 0.2016], ["O", "2i", 0.1271, 0.7334, 0.5099], ["O", "2i", 0.132, 0.9133, 0.2424], ["O", "2i", 0.1772, 0.1839, 0.7105], ["O", "2i", 0.2424, 0.8062, 0.962], ["O", "2i", 0.2755, 0.1541, 0.0956], ["O", "2i", 0.3658, 0.2694, 0.4873], ["O", "2i", 0.4415, 0.4381, 0.7968], ["O", "2i", 0.4893, 0.9124, 0.247]], "relaxed_in": "r²SCAN", "starting_structure": "a calculated one from the Materials Project"}, "values": {"electron_frohlich_coupling": 2.72, "electron_polaron_binding_meV": 180, "electron_polaron_mass_m_e": 0.92, "hole_frohlich_coupling": 14.0, "hole_polaron_binding_meV": null, "hole_polaron_mass_m_e": null, "mean_longitudinal_polar_phonon_meV": 64}, "ground_state": {"method": "r²SCAN", "program": "dft", "energy_above_hull_meV_per_atom": 0, "magnetic_order": "none"}, "notes_on_the_results": {"notes": ["ε∞ is 2.30 and ε₀ is 5.14, and 1/ε∞ − 1/ε₀, as a mean over directions, is 0.240. The longitudinal polar modes that screen most lie between 26 and 160 meV. One mean stands for them only roughly.", "Electrons, at Γ: the conductivity mass is 0.53, and α uses ⟨√m⟩² = 0.53. Summed over the polar modes, α is 2.72, and with a mean phonon of 64 meV the length √(ħ/2mω) is 10.6 Å. The polaron is bound by 180 meV, and its mass is 0.92.", "Holes, at the zone-boundary point k = (0.5, 0.5, −0.5): the conductivity mass is 11, and α uses ⟨√m⟩² = 14. Summed over the polar modes, α is 13.99, and with a mean phonon of 63 meV the length √(ħ/2mω) is 2.1 Å. The polaron is bound by 1490 meV, and its mass is 10000. With the band's anisotropy, the coupling is taken to add to the polaron's mass as α = 15.42 would in a round band. By direction and band, the masses run from about 6.6 to 43 or more, so one mass stands for them only roughly. The polaron's binding and mass count as no value, since so strongly coupled a carrier may well trap itself and hop, which a large polaron's model doesn't describe."]}, "run_times": {"this_property": ["r²SCAN DFPT Γ-point phonons, permittivity and Born charges with their ground state (30 atoms, 24 k-points, further k-points of its own for the field's response): 53 s on 16 vCPUs (AMD EPYC).", "r²SCAN single point with band energies, 2 runs (30 atoms, 24 k-points, bands at 189 k-points): 32 to 35 s each on 16 vCPUs (Intel Xeon).", "Together these used 32 vCPU-minutes."]}}